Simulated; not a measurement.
{"material": "an amorphous solid of 37.5% Li, 12.5% P, 50.0% S by atoms", "nominal_atomic_percent": {"Li": 37.5, "P": 12.5, "S": 50.0}, "how_its_cells_were_made": "The learned potential PET-MAD-S 1.6 cooled 6 melts of about 96 atoms (starting temperature 1900 to 2000 K) at 53 to 55 K/ps, under 1 GPa and with its pressure corrected to DFT's, to 45% of their starting temperature, and then to 300 K in a few ps. VASP, in r²SCAN+rVV10 without spin, then relaxed each glass's atoms and volume at 0 K. The melts were cooled under a load, which was chosen to bring six trial glasses near their measured densities. So fast a quench leaves more disorder than a real glass has, and the composition may really crystallise or unmix.", "cell": "Number 3 of 6. One cell's values scatter about the glass's.", "atoms_in_the_cell": {"Li": 36, "P": 12, "S": 48}, "structure": {"method": "A learned potential's quench, last relaxed in r²SCAN+rVV10 by our DFT code.", "cubic_cell_side_angstrom": 12.223, "positions_angstrom": {"Li": [[8.31, 7.63, 4.96], [2.3, 7.23, 4.66], [10.7, 10.41, 1.46], [1.88, 5.44, 0.93], [8.72, 7.57, 9.75], [5.48, 6.73, 0.57], [4.96, 10.74, 5.88], [8.62, 7.74, 1.57], [0.92, 0.2, 3.56], [3.59, 10.14, 2.61], [10.99, 11.12, 7.5], [2.67, 7.29, 9.64], [9.75, 4.53, 8.23], [11.86, 9.02, 6.09], [7.08, 0.69, 2.61], [10.99, 1.91, 5.15], [5.56, 9.99, 9.48], [4.68, 0.06, 11.96], [8.0, 1.9, 5.93], [7.53, 1.63, 11.65], [3.15, 1.82, 9.23], [10.62, 1.94, 0.2], [5.93, 4.23, 9.67], [1.42, 1.25, 11.98], [1.33, 4.42, 5.99], [2.63, 0.83, 6.31], [11.54, 5.6, 11.59], [7.28, 10.12, 3.28], [11.35, 9.9, 10.63], [10.68, 5.65, 5.5], [3.53, 3.47, 3.29], [8.48, 4.28, 2.53], [7.09, 0.94, 8.67], [5.06, 7.42, 6.83], [6.52, 4.47, 5.28], [1.95, 10.53, 8.91]], "P": [[5.04, 2.18, 6.72], [5.72, 7.12, 9.72], [4.86, 2.89, 0.68], [10.37, 1.37, 9.45], [0.06, 2.12, 8.55], [8.0, 10.69, 12.12], [5.32, 7.21, 3.69], [11.92, 3.45, 2.58], [11.35, 5.59, 3.1], [0.34, 7.13, 8.49], [2.03, 10.46, 0.6], [9.58, 10.56, 4.89]], "S": [[5.49, 11.23, 1.76], [1.08, 2.79, 3.98], [3.6, 1.56, 1.54], [8.92, 3.91, 4.94], [6.83, 8.24, 8.4], [9.35, 9.39, 6.51], [2.21, 9.57, 5.67], [6.8, 2.76, 1.41], [4.16, 4.75, 1.09], [2.65, 11.39, 11.03], [0.39, 3.44, 0.66], [10.78, 6.35, 9.33], [12.22, 9.24, 8.55], [8.87, 12.09, 1.06], [10.12, 5.85, 1.41], [4.47, 5.86, 8.72], [0.97, 6.45, 2.85], [6.93, 11.6, 10.64], [11.15, 0.12, 10.81], [5.05, 2.37, 10.9], [8.52, 5.53, 6.28], [4.85, 0.31, 7.63], [3.42, 9.3, 7.34], [6.6, 9.63, 1.05], [6.63, 3.11, 7.59], [1.18, 3.04, 9.94], [3.96, 7.82, 2.34], [9.34, 0.57, 7.89], [9.25, 9.14, 11.68], [9.36, 2.9, 10.34], [8.01, 11.9, 4.74], [4.56, 8.35, 10.85], [10.3, 2.21, 2.68], [5.41, 2.06, 4.73], [0.52, 11.73, 1.34], [0.53, 8.95, 0.2], [3.27, 3.1, 7.09], [0.38, 6.73, 6.35], [9.68, 9.22, 3.32], [11.62, 3.34, 7.07], [1.27, 7.19, 11.63], [7.04, 6.04, 10.88], [6.08, 8.74, 4.84], [6.96, 6.38, 2.79], [0.88, 0.39, 7.83], [11.38, 11.52, 5.1], [4.44, 5.85, 4.97], [2.89, 11.28, 4.64]]}}, "density": {"method": "The volume that VASP's r²SCAN+rVV10 gave after the learned potential's quench.", "known_error": "It was about 4% under the measured density in 32 chalcogenide glasses and films.", "g_per_cm3": 1.96}, "thermal_conductivity": {"method": "Calculated by the harmonic theory of Allen and Feldman, in r²SCAN+rVV10 without spin, by our plane-wave PAW DFT code. That relaxed the cell's atoms again at its volume, to 0.003 eV/Å, and found its force constants by perturbation theory, at 420 eV and Γ. They were interpolated to 4×4×4 wavevectors, with the long-ranged forces of the Born charges. A mode's diffusivity sums its couplings to the others by the heat flux, and we gave that sum's delta function a Gaussian's standard deviation of 0.85 meV, which is four spacings of the lower half of the modes. The modes have Bose–Einstein statistics, and the structure is frozen at every temperature. Anharmonicity, the long free paths of sound waves, any electrons' heat and a film's interfaces are left out.", "known_error": "It usually reads low, and it failed its check on changes. For about 35 chalcogenide glasses and films at room temperature, it gave a median of about 0.75 of the measured value, and 0.6 to 1.15 for eight in ten. Most bulk selenides read about 0.7, as did Ge₂Sb₂Te₅, the best-measured film, while one laboratory's films and two Te-rich glasses mostly read high. It followed the changes among bulk Ge–Ga–Se glasses, but among like tellurides it did worse than assuming none. Other temperatures are unchecked, and many such glasses soften or crystallise below 600 K.", "at_300_k_w_per_m_k": 0.42, "along_x_y_and_z_at_300_k_w_per_m_k": [0.416, 0.402, 0.441], "by_temperature_w_per_m_k": {"100 K": 0.287, "150 K": 0.351, "200 K": 0.386, "250 K": 0.407, "300 K": 0.42, "400 K": 0.434, "500 K": 0.442, "600 K": 0.446}}, "dielectric_response": {"method": "Perturbation theory in r²SCAN+rVV10 by our DFT code, on one shifted k-point, with the ions' part from the harmonic modes at Γ. One soft mode can dominate that part in a cell.", "known_error": "These weren't checked against measurements, and defect levels in a quenched cell's gap can inflate them. In 99 chalcogenide cells the electronic constant was a median 6% above that of a method in VASP, and the static one 9%.", "electronic_dielectric_constant": 4.37, "static_dielectric_constant": 12.0, "mean_born_charges_e": {"Li": 1.12, "P": 2.15, "S": -1.37}}, "run_times": ["r²SCAN+rVV10 relaxation, perturbation theory with a field and Allen–Feldman sums in our DFT code (96 atoms): 329 s on 16 vCPUs (AMD EPYC)."]}